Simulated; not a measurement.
{"formula": "Lu3BiO3", "space_group": "C2/m", "property": "band gap under pressure", "method": {"name": "r²SCAN, from cells of slightly less and more volume with the shape and atoms relaxed, at 0 K", "program": "dft", "known_error": "In our tests of r²SCAN on nine mostly stiff crystals without moments, the gap's dE/d ln V was on average 1.0 eV from the measured one and its dE/dP 7 meV per GPa, though a soft crystal's error per GPa can be many times that."}, "notes": ["The slopes leave out spin–orbit coupling, which can change them."], "caution": "The crystal's structure or ground state is in some doubt; see the notes after the results.", "structure": {"cell": {"a": 12.823, "b": 3.799, "c": 11.508, "beta": 118.26}, "sites": [["Lu", "4i", 0.1221, 0, 0.4412], ["Lu", "4i", 0.129, 0, 0.9038], ["Lu", "4i", 0.3454, 0, 0.7956], ["Bi", "4i", 0.3824, 0, 0.3198], ["O", "4i", 0.0618, 0, 0.1873], ["O", "4i", 0.3109, 0, 0.5927], ["O", "4i", 0.3372, 0, 0.9855]], "relaxed_in": "r²SCAN", "starting_structure": "a guess, made by putting other elements into another crystal's structure, and relaxing or resizing it with learned potentials"}, "values": {"gap_slope_with_pressure_meV_per_GPa": 11.4, "gap_slope_with_log_volume_eV": -1.26, "least_direct_gap_slope_with_log_volume_eV": -5.59, "hydrostatic_bulk_modulus_GPa": 111}, "ground_state": {"method": "r²SCAN", "program": "dft", "energy_above_hull_meV_per_atom": 45, "band_gap_eV": 0.28, "band_gap_with_spin_orbit_eV": 0.27, "magnetic_order": "none"}, "notes_on_the_results": {"notes": ["With 1% less and more volume (steps of 0.01 in ln V), and the shape and atoms relaxed, the pressure changes by +1.13 and −1.08 GPa, which is a bulk modulus of 111 GPa. Each 1% of volume changes a by 0.36%, b by 0.19% and c by 0.41%, and the angles too.", "The r²SCAN gap changes by +13 meV when squeezed and by −12 meV when stretched, so dE/d ln V is −1.26 eV and dE/dP is 11.4 meV per GPa.", "The least direct gap changes by +57 meV when squeezed and by −55 meV when stretched, so its dE/d ln V is −5.59 eV and its dE/dP is 50.5 meV per GPa.", "The remaining notes are on the crystal's structure and ground state.", "In r²SCAN, a gap as narrow as this crystal's is often half the real one, or less."]}, "run_times": {"this_property": ["r²SCAN relaxation in a fixed cell, 7 runs (14 atoms, 160 k-points): from 15 s (1 step) to 44 s (6 steps) on 16 vCPUs (AMD EPYC), summing to 3.3 min.", "r²SCAN single point with band energies, 3 runs (14 atoms, 108 k-points, bands at 179 k-points): 16 to 20 s each on 16 vCPUs (AMD EPYC), summing to 54 s.", "Together these used 67 vCPU-minutes."]}}